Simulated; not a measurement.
{"formula": "Y3N2S", "space_group": "P-3m1", "property": "relaxed structure and formation energy", "method": {"name": "r²SCAN", "program": "dft", "known_error": "On compounds other than oxides and halides in our tests, it missed measured formation enthalpies by 0.06 eV per atom and volumes by 1.6% on average. Its competing phases and elements may have used any of our builds. Put on one zero, their energies agreed within 0.13 meV per atom in nine of ten, but about one magnetic run in fifty ended in another state."}, "notes": ["A learned potential took the relaxation's first steps, and DFT finished it. No distortion of lower symmetry was looked for, except any that an order of spins or orbitals brings, so the crystal may be unstable against one.", "The hull is built from a list of measured and predicted phases of these elements, in the same method. Most of those were relaxed by a learned potential and then loosely by DFT, which in a few left the potential's cell as it was.", "In our tests the cohesive energies of 22 transition metals missed by 0.4 eV per atom on average, and a compound carries its elements' errors in proportion.", "The states at the Fermi level are averaged over about 0.1 eV.", "A label such as Y1 counts that element's sites, in the structure's order.", "The formation energy is relative to hcp Y (ferromagnetic in r²SCAN, unlike the real metal; the moments lower that metal by about 40 meV per Y atom), N₂ molecules and orthorhombic S₈.", "Our list of phases has no other structure of this formula, so none was compared."], "structure": {"cell": {"a": 3.566, "c": 9.085}, "sites": [["Y", "1a", 0, 0, 0], ["Y", "2d", "1/3", "2/3", 0.2949], ["N", "2d", "1/3", "2/3", 0.8402], ["S", "1b", 0, 0, 0.5]], "relaxed_in": "r²SCAN", "before_relaxation": {"source": "a calculated one from the Open Quantum Materials Database", "space_group": "P-3m1", "cell": {"a": 3.569, "c": 9.096}, "sites": [["Y", "1a", 0, 0, 0], ["Y", "2d", "1/3", "2/3", 0.2952], ["N", "2d", "1/3", "2/3", 0.8401], ["S", "1b", 0, 0, 0.5]]}}, "values": {"formation_energy_eV_per_atom": -2.062, "energy_above_hull_meV_per_atom": 0, "cohesive_energy_eV_per_atom": 6.21, "band_gap_eV": 0.0, "states_at_fermi_level_per_eV_per_atom": 0.18, "unenhanced_sommerfeld_coefficient_mJ_per_K2_per_mol_of_atoms": 0.42, "density_g_per_cm3": 5.42, "volume_Å3_per_atom": 16.67, "magnetic_order": "none", "dimensions_of_bonding": 3, "is_polar": false, "nearest_neighbours_Å": {"Y–N": 2.4, "Y–S": 2.78}, "neighbours": {"Y1": "6 N at 2.52 Å and 12 Y (6 at 3.38 and 6 at 3.57 Å) [YN₆ octahedron]", "Y2": "3 N at 2.40 Å, 3 S at 2.78 Å and 9 Y (3 at 3.38 and 6 at 3.57 Å) [YN₃S₃ octahedron, angles 80 to 96°]", "N": "6 Y (3 at 2.40 and 3 at 2.52 Å)", "S": "6 Y at 2.78 Å"}, "lowest_mixture_of_other_formulas": [{"formula": "Y4N3S", "space_group": "R-3m", "share_of_atoms": 0.889, "formation_energy_eV_per_atom": -2.036, "structure_is_from": "Alexandria"}, {"formula": "YS", "space_group": "Fm-3m", "share_of_atoms": 0.111, "formation_energy_eV_per_atom": -2.264, "structure_is_from": "the Materials Project"}], "energy_above_that_mixture_meV_per_atom": -1}, "notes_on_the_results": {"notes": ["Through its 6 N, Y1 shares edges with 12 Y, and corners with 6 Y (Y–N–Y 176°). Through its 3 N and 3 S, Y2 shares edges with 12 Y, and corners with 6 Y (Y–N/S–Y 176 to 180°).", "The relaxed crystal is itself among the listed phases, one from OQMD.", "No lower state came from starting with parallel spins."]}, "run_times": {"relaxation_and_ground_state": ["The learned potential PET-MAD, first guess at the structure, which DFT may not use (6 atoms): 10 s on 4 vCPUs (AMD EPYC).", "r²SCAN single point, 5 runs (6 atoms): from 7 s (400 k-points, light settings) to 10 s (400 k-points, spin-polarised, light settings) on 4 vCPUs (AMD EPYC), summing to 39 s.", "r²SCAN relaxation (6 atoms, 432 k-points, 5 steps): 10 s on 4 vCPUs (AMD EPYC).", "r²SCAN single point with band energies (6 atoms, 605 k-points, bands at 202 k-points): 10 s on 4 vCPUs (AMD EPYC).", "Together these used 4.6 vCPU-minutes."]}}